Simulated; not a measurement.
{"formula": "NbVPt6", "space_group": "P4/mmm", "property": "optical response and colour of a metal", "method": {"name": "r²SCAN", "program": "dft", "known_error": "In our tests on 21 metals, its reflectance near 633 nm missed the measured one by 4 percentage points in the median, but by 19 to 28 in copper, TiN and AuAl₂, and in an earlier test by 38 in VN."}, "notes": ["The spectrum is that of independent particles, without local fields or spin–orbit coupling. The free electrons' damping isn't calculated, but taken as 0.1 eV. The transitions between bands are smeared by 0.1 eV, and their lifetimes, which would smooth peaks and dips, are left out.", "A reflectance is a flat surface's at normal incidence, and the colour is that of its mirror reflection in daylight. They and ε are means over polarisations. The film is free-standing and has that mean ε, and the sunlight is AM1.5G. The sphere is far smaller than the wavelength, and a value for a range is a mean over photon energy.", "These are the figures of the magnetic order that is given, and can change much with that order. The plasma energy and colour can be far off if the moments are false.", "The lowest plasmon is taken as the first energy at which ε₁ rises through zero with an ε₂ under 2, or under 5 if that zero is sharp.", "The remaining notes are on the crystal's structure and ground state.", "r²SCAN can give a metal moments that are too large, or that the real one lacks, and can choose the wrong order."], "values": {"unscreened_plasma_energy_of_free_electrons_eV": 2.9, "polarisation_of_plasmon_and_onset": "none, as they are those of the mean ε", "lowest_plasmon_eV": null, "interband_onset_eV": null, "reflectance_percent": {"450 nm": 63, "550 nm": 59, "633 nm": 60, "650 nm": 60}, "permittivity_at_633_nm": {"ε1": 12, "ε2": 39}, "interband_ε2": {"0.5 eV": 46, "0.75 eV": 47, "1 eV": 45, "1.25 eV": 40, "1.5 eV": 30, "2 eV": 38, "3 eV": 30, "5 eV": 7.7}, "colour_CIELAB": {"L*": 82, "a*": 1, "b*": -3, "C*": 3}, "sunlight_absorbed_by_an_opaque_piece_percent": 39, "daylight_through_a_10_nm_film_percent": 11, "width_of_hyperbolic_range_eV": 0.0, "absorption_of_a_small_sphere_in_water_um2_per_um3": {"400 to 700 nm": 7.1, "700 to 1350 nm": 3.0}, "mean_interband_ε2_from_800_to_2500_nm": 42}, "structure": {"cell": {"a": 3.948, "c": 7.869}, "sites": [["Nb", "1a", 0, 0, 0], ["V", "1b", 0, 0, 0.5], ["Pt", "1c", 0.5, 0.5, 0], ["Pt", "1d", 0.5, 0.5, 0.5], ["Pt", "4i", 0, 0.5, 0.2488]], "relaxed_in": "r²SCAN", "starting_structure": "a calculated one from the Alexandria database"}, "ground_state": {"method": "r²SCAN", "program": "dft", "energy_above_hull_meV_per_atom": 36, "magnetic_order": "ferromagnetic"}, "notes_on_the_results": {"notes": ["The mean ε₁ first rises through zero at 0.37 eV, but with an ε₂ of 60 that is too damped to count as a plasmon. The mean ε has no plasmon up to 24 eV.", "Up to 8 eV, the mean ε₂ of the transitions between bands has a local peak of 39 at 1.9 eV. It is already over 1 at 0.3 eV, the lowest energy that is looked at, so no onset is given.", "The absorption of a small sphere of it in water has no strong, clear peak between 0.5 and 5 eV, but rises to 64 μm² per μm³ by 5 eV. The sphere's plasmon needs ε₁ near −3.5 and a small ε₂.", "From 2.66 eV to 2.72 eV, ε₁ is negative for one polarisation and positive for another. But to count as hyperbolic it has to be larger in size than ε₂ in both, and no such range is 0.05 eV wide. Within that stretch it comes nearest at 2.68 eV, where ε is 1.3 + 35i across c and −1.6 + 39i along c."]}, "run_times": {"this_property": ["r²SCAN single point with independent-particle optics (8 atoms, 784 k-points, 196-point k-mesh for the optics, 149 bands, k·p interpolation between the k-points, spin-polarised): 2.8 min on 4 vCPUs (Intel Xeon)."]}}